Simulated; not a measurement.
{"formula": "Ca3Sc2Ge3O12", "space_group": "Ia-3d", "property": "elastic stiffness", "method": {"name": "r²SCAN, from the stresses under strains of about 1% with the atoms relaxed, at 0 K", "program": "dft", "known_error": "In our tests of r²SCAN on semiconductors and insulators without moments, the bulk modulus was typically 6% from the measured one (167 crystals), and the shear modulus 4%, mostly too high (57)."}, "notes": ["The constants are the independent ones, in Voigt's notation.", "The first three moduli are a polycrystal's, as Hill's means of Reuss's and Voigt's bounds, and they give the sound speeds and the Debye temperature. The hydrostatic bulk modulus is a single crystal's, in the limit of zero pressure. The minimum conductivity is Cahill's estimate of what vibrations alone would carry in the same solid fully disordered, at high temperature, and isn't the crystal's.", "An elastically stable crystal can still have unstable vibrations.", "The remaining notes are on the crystal's structure and ground state.", "The gap in r²SCAN is typically 20 to 30% too narrow, by our tests."], "values": {"bulk_modulus_GPa": 131, "shear_modulus_GPa": 70.8, "young_modulus_GPa": 180, "poisson_ratio": 0.27, "elastically_stable": true, "elastic_constants_GPa": {"C11": 237, "C12": 77.4, "C44": 65.3}, "density_g_per_cm3": 4.21, "hydrostatic_bulk_modulus_GPa": 131, "bulk_modulus_bounds_GPa": [131, 131], "shear_modulus_bounds_GPa": [70.4, 71.2], "universal_anisotropy_index": 0.06, "bulk_over_shear_modulus": 1.85, "young_moduli_along_x_y_z_GPa": [199, 199, 199], "linear_compressibilities_along_x_y_z_per_TPa": [2.55, 2.55, 2.55], "longitudinal_sound_speed_km_per_s": 7.32, "transverse_sound_speed_km_per_s": 4.1, "mean_sound_speed_km_per_s": 4.57, "debye_temperature_K": 590, "minimum_lattice_thermal_conductivity_W_per_m_K": 1.6}, "structure": {"cell": {"a": 12.511}, "sites": [["Ca", "24c", 0.125, 0, 0.25], ["Sc", "16a", 0, 0, 0], ["Ge", "24d", 0.375, 0, 0.25], ["O", "96h", 0.0349, 0.0528, 0.6552]], "relaxed_in": "r²SCAN", "starting_structure": "a measured one from the Crystallography Open Database"}, "ground_state": {"method": "r²SCAN", "program": "dft", "energy_above_hull_meV_per_atom": 0, "magnetic_order": "none"}, "run_times": {"this_property": ["r²SCAN relaxation in a fixed cell for the elastic constants, 3 runs (80 atoms, 3×3×3 k-mesh): from 36 s (3 steps) to 81 s (5 steps) on 16 vCPUs (AMD EPYC), summing to 3.3 min."]}}